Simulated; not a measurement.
{"formula": "RbGdS2", "space_group": "R-3m", "property": "electronic permittivity and Born charges", "method": {"name": "HSE06 perturbation theory, with the ions held, on the structure from r²SCAN+rVV10, in its magnetic order and averaged over that order's domains", "program": "dft", "known_error": "In our tests of HSE06 on 15 magnetic insulators, beside four in which it gave no value or didn't finish, the electronic permittivity was typically 6% from the measured one, and no crystal's mean error was much over 10%, except in two compounds of Eu, whose values were 20 and 51% too high."}, "notes": ["The indices and the reflectance, at normal incidence, hold well below the gap and above the vibrations, and the polarisability is by Clausius and Mossotti's relation. A single permittivity is a mean over directions, and the single index and the reflectance follow from the mean electronic permittivity. The principal indices are listed lowest first, and the birefringence is their spread.", "Tensors have x along a and y in the plane of a and b, and a Born tensor is that of the atom at its site's listed position, with a row for each direction of the field.", "The structure's stability wasn't tested in HSE06.", "The remaining notes are on the crystal's structure and ground state.", "The gap in r²SCAN+rVV10 is typically 20 to 30% too narrow, by our tests.", "r²SCAN+rVV10 can choose the wrong magnetic order, or give one to a crystal that really has none."], "structure": {"cell": {"a": 4.091, "c": 22.829}, "sites": [["Rb", "3a", 0, 0, 0], ["Gd", "3b", 0, 0, 0.5], ["S", "6c", 0, 0, 0.2318]], "relaxed_in": "r²SCAN+rVV10", "starting_structure": "a measured one from the Crystallography Open Database"}, "values": {"electronic_permittivity": 4.39, "refractive_index": 2.09, "principal_refractive_indices": [1.953, 2.161, 2.161], "birefringence": 0.208, "reflectance_below_the_gap": 0.125, "electronic_polarisability_Å3_per_formula_unit": 14.0, "electronic_permittivity_tensor": [[4.67, 0, 0], [0, 4.67, 0], [0, 0, 3.82]], "born_charges_e": [{"site": "Rb", "mean": 1.3, "tensor": [[1.04, 0, 0], [0, 1.04, 0], [0, 0, 1.82]]}, {"site": "Gd", "mean": 3.5, "tensor": [[4.27, 0, 0], [0, 4.27, 0], [0, 0, 1.96]]}, {"site": "S", "mean": -2.4, "tensor": [[-2.65, 0, 0], [0, -2.65, 0], [0, 0, -1.89]]}]}, "ground_state": {"method": "r²SCAN+rVV10", "program": "dft", "energy_above_hull_meV_per_atom": 0, "magnetic_order": "antiferromagnetic"}, "run_times": {"this_property": ["HSE06 single point (8 atoms, 25 k-points, spin-polarised): 20 s on 16 vCPUs (AMD EPYC).", "HSE06 DFPT permittivity and Born charges with their ground state (8 atoms, 25 k-points, 256-point k-mesh for the field's response in a reduced basis, 400-point k-mesh for the sum of the electric susceptibility, 3×3×3 k-mesh for the exact exchange in that response, spin-polarised): 65 min on 32 vCPUs (Intel Xeon).", "Together these used 35 vCPU-hours."]}}